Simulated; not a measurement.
{"formula": "Pd2Pt8Cu", "space_group": "C2/m", "property": "electric field gradients and quadrupole couplings", "method": {"name": "r²SCAN", "program": "our DFT code", "known_error": "These runs use's own PAW data, which differ from the ground state's."}, "notes": ["The gradients are for atoms at rest. Vzz is the tensor's principal value of largest size. A coupling is the size of eQVzz/h, for the isotope's tabulated quadrupole moment Q (Stone, IAEA, INDC(NDS)-0833, 2021). A site's number counts its element's sites in the structure's order.", "Spin–orbit coupling is left out, which can move the gradients at and beside Pt. In our tests it moved some heavy elements' by next to nothing, and Bi's in Bi₂Se₃ by over half."], "caution": "Some of these results are doubtful; see the notes after them.", "structure": {"cell": {"a": 13.347, "b": 5.495, "c": 4.706, "beta": 90.11}, "sites": [["Pd", "4i", 0.1622, 0, 0.8292], ["Pt", "4g", 0, 0.2529, 0], ["Pt", "4i", 0.3397, 0, 0.1763], ["Pt", "8j", 0.1632, 0.2523, 0.3319], ["Cu", "2c", 0, 0, 0.5]], "relaxed_in": "r²SCAN", "starting_structure": "a calculated one from the Alexandria database"}, "values": {"sites": {"Pd": {"Vzz_1e21_V_per_m2": 1.43, "asymmetry": 0.71, "isotope": "105Pd", "quadrupole_coupling_size_MHz": 22.9, "highest_NQR_line_MHz": 6.35}, "Pt1": {"Vzz_1e21_V_per_m2": -1.62, "asymmetry": 0.54, "Vzz_axis": "at 79° to its shortest bond (to Pt)"}, "Pt2": {"Vzz_1e21_V_per_m2": -3.5, "asymmetry": 0.44, "Vzz_axis": "along b (towards a neighbouring Pd)"}, "Pt3": {"Vzz_1e21_V_per_m2": 3.57, "asymmetry": 1.0}, "Cu": {"Vzz_1e21_V_per_m2": 1.42, "asymmetry": 0.9, "isotope": "63Cu", "quadrupole_coupling_size_MHz": 7.58, "highest_NQR_line_MHz": 4.27}}}, "ground_state": {"method": "r²SCAN", "program": "our DFT code", "energy_above_hull_meV_per_atom": 83, "magnetic_order": "none"}, "notes_on_the_results": {"notes": ["At Pt1, a coarser mesh of k-points changes the gradient by 14%.", "At Pt2, a coarser mesh of k-points changes the gradient by 8%.", "At Pt3, a coarser mesh of k-points changes the gradient by 11%.", "By Löwdin's projections in our DFT code, Pt1's d orbitals hold 8.94 electrons, and dxy + dx²−y² − (dxz + dyz)/2 − dz² is −0.10, with z along the axis of Vzz; Pt2's d orbitals hold 8.91 electrons, and dxy + dx²−y² − (dxz + dyz)/2 − dz² is −0.02, with z along the axis of Vzz; Pt3's d orbitals hold 8.97 electrons, and dxy + dx²−y² − (dxz + dyz)/2 − dz² is −0.04, with z along the axis of Vzz. These counts move charge from anions to cations, so they compare only between sites with like neighbours, and to about 0.03 electron. A positive imbalance makes Vzz more positive, but uneven p orbitals, which aren't counted, often outweigh it.", "The gradient at Pd, Pt1, Pt2 and Pt3 is what is left of large parts that cancel. In our repeats of gradients over 0.3 × 10²¹ V/m² that passed our other checks, our DFT code's and VASP's sizes differed by over a quarter at 3 of 36 sites of Pd.", "At Pd and Cu, a coarser mesh of k-points may change the gradient by up to a quarter, or by 0.04 × 10²¹ V/m² where it is small.", "We haven't compared a gradient at Pt1, Pt2 and Pt3 with measurement, so the known error doesn't cover it.", "Where the asymmetry is near 1, Vzz's sign and axis say little."]}, "run_times": {"this_property": ["Our DFT code, r²SCAN single point with electric field gradients (11 atoms, 1,050 k-points): 74 s on 16 vCPUs (Intel Xeon).", "Our DFT code, r²SCAN single point with electric field gradients on a coarser k-mesh as a check (11 atoms, 540 k-points): 43 s on 4 vCPUs (Intel Xeon).", "Our DFT code, r²SCAN single point (11 atoms, 540 k-points): 37 s on 16 vCPUs (Intel Xeon).", "Together these used 32 vCPU-minutes."]}}